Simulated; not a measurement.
{"formula": "HfTiMnIn", "space_group": "P4mm", "property": "magnetic ground state among collinear orders", "method": {"name": "r²SCAN", "program": "dft", "known_error": "On metals of V to Ni other than oxides and halides in our tests, it told rightly whether a magnet has a net moment or is an antiferromagnet in 82 of 96, made strong magnets' net moments 14% too large on average, and gave moments to 13 of 22 that have no magnetic order. Its competing phases and elements may have used any of our builds. Put on one zero, their energies agreed within 0.13 meV per atom in nine of ten, but about one magnetic run in fifty ended in another state."}, "notes": ["The moments are spins alone, and a site's is that within a sphere whose radius is about 0.4 of its atom's shortest bond.", "The values with spin–orbit coupling rest on a further run, with no atom moved and the spins started along c. All the others leave it out.", "Moments that are too large can reverse the polarisation's sign, as they do in iron.", "In our tests r²SCAN made most magnetic metals' net moments too large, a few by over half. A weak moment can be several times too large, and even a large one may not be real."], "caution": "Some of these results are doubtful; see the notes after them.", "structure": {"cell": {"a": 3.255, "c": 6.841}, "sites": [["Hf", "1a", 0, 0, 0], ["Ti", "1a", 0, 0, 0.4263], ["Mn", "1b", 0.5, 0.5, 0.2414], ["In", "1b", 0.5, 0.5, 0.6941]], "relaxed_in": "r²SCAN", "starting_structure": "a calculated one from the Alexandria database"}, "values": {"magnetic_order": "ferrimagnetic", "kind_of_order_is_decided_in_this_method": true, "net_moment_μB_per_formula_unit": 0.87, "magnetisation_T": 0.14, "site_moments_μB": {"Hf": -0.36, "Ti": -0.95, "Mn": 2.69}, "spin_polarisation_at_fermi_level_percent": -23, "with_spin_orbit": {"sizes_of_spin_moments_μB": {"Hf": 0.35, "Ti": 0.95, "Mn": 2.69}, "net_spin_moment_μB_per_formula_unit": 0.87}, "without_it_on_the_same_k_points": {"sizes_of_spin_moments_μB": {"Hf": 0.36, "Ti": 0.95, "Mn": 2.69}, "net_spin_moment_μB_per_formula_unit": 0.87}, "list_of_orders": [{"order": "the ground state's order (spins opposed in all of the Mn–Ti pairs at 2.63 Å and all at 6.03 Å)", "energy_meV_per_magnetic_atom": 0}, {"order": "spins opposed in all of the Mn–Ti pairs at 2.63 Å and none at 6.03 Å", "energy_meV_per_magnetic_atom": 6.9}]}, "ground_state": {"method": "r²SCAN", "program": "dft", "energy_above_hull_meV_per_atom": 62}, "notes_on_the_results": {"notes": ["By their coarse meshes of k-points, the list's energies can be several meV off.", "The polarisation is averaged over about 0.1 eV, and is negative since it favours the minority spin.", "This is the lowest state found from 24 collinear starts. The list's distances and energies, per Mn, are from rougher runs with fewer k-points, on one structure close to the final one. With the two compared states relaxed and with the full k-points, this state lies 49 meV per Mn below the state that parallel spins led to. Some spins of a parallel start turned over by themselves, so there is no relaxed parallel state to compare with."]}}